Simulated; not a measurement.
{"formula": "Ba2HgS5", "space_group": "Pnma", "property": "a U for most anions' p and metals' d shells, and the gap", "method": {"name": "ACBN0, starting from the crystal as relaxed in r²SCAN+rVV10", "program": "Octopus 16.4; Quantum ESPRESSO 7.5", "run_in": "PBEsol+U by ACBN0", "as_run": ["Octopus calculated a U, less its J, for each shell below, from its own orbitals and occupations by ACBN0, self-consistently in PBEsol, without spin or spin–orbit coupling and with no atom moved."], "by_quantity": ["band gap: PBEsol with ACBN0's U's"], "in_general": "ACBN0 gives most anions' p shells and most metals' filled or filling d shells a U, from their Hartree–Fock energy, self-consistently in PBEsol without spin–orbit coupling. Its orbitals aren't orthogonalised, which can change gaps by 1 eV. A magnet starts from its ground state's order, and its orbitals' states aren't searched. On 67 crystals, four magnetic, our tests missed measured gaps by 0.5 eV on average, and by up to 2.4. Octopus calculates the U's and the bands, and Quantum ESPRESSO checks the gap with the same U's. Our own scripts read the gaps from them."}, "notes": ["Octopus calculated a U, less its J, for each shell below, from its own orbitals and occupations by ACBN0, self-consistently in PBEsol, without spin or spin–orbit coupling and with no atom moved.", "The band edges were sought on the k-mesh, and at the ground state's own edges and nearest valleys."], "values": {"band_gap_by_ACBN0_in_eV": 2.35, "mean_U_of_the_most_electronegative_anion's_p_shell_by_ACBN0_in_eV": 4.1}, "structure": {"cell": {"a": 12.203, "b": 8.611, "c": 8.334}, "sites": [["Ba", "8d", 0.1878, 0.0067, 0.1431], ["Hg", "4c", 0.4915, 0.25, 0.9845], ["S", "4c", 0.1771, 0.25, 0.4448], ["S", "4c", 0.3056, 0.25, 0.9097], ["S", "4c", 0.4725, 0.25, 0.4296], ["S", "8d", 0.068, 0.5499, 0.8024]], "relaxed_in": "r²SCAN+rVV10", "starting_structure": "a measured one from the Crystallography Open Database"}, "notes_on_the_results": {"notes": ["Hubbard U: Hg 5d 6.69, S1 3p 4.10, S2 3p 3.87, S3 3p 3.77 and S4 3p 4.27 eV. No other shell gets one. A state counts towards a U by its share on that shell, so the U is smaller, often by half, where the shell's band mixes with another.", "Band gap: those U's give 2.35 eV (Quantum ESPRESSO, which checks it, gives 2.35 eV). It is direct. In plain PBEsol, on the same structure, the gap is 1.59 eV."]}, "run_times": {"this_calculation": ["Octopus, PBEsol ACBN0 self-consistent DFT+U ground state with a second run without U (32 atoms, 2×2×2 k-mesh, 50×52×72 real-space grid): 5.4 h on 32 vCPUs (Intel Xeon)."]}}